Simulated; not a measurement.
{"formula": "C5H9Br4FeN2", "space_group": "P2_1", "property": "effective masses", "method": {"name": "r²SCAN+rVV10 without spin–orbit coupling or phonons, as the bare bands' conductivity masses, averaged over each edge's carriers at 300 K", "program": "The DFT code and BoltzTraP2 26.3.1"}, "notes": ["A carrier's mass is the harmonic mean over directions.", "The distance to the next band is the least at one k-point, among the states within 0.1 eV of the edge.", "The moments are held in their order, which a real crystal may have lost at 300 K. Another order, even of nearly the same energy, can halve or double a heavy mass.", "Values are capped at 50 mₑ. A heavier mass is only rough, and the interpolation's noise can make it far too light.", "Coordinates of k are in the reciprocal axes of the conventional cell.", "The remaining notes are on the crystal's structure and ground state.", "Without a U, the gap in r²SCAN+rVV10 of a compound with moments on an open d shell can be several times too narrow.", "r²SCAN+rVV10 can choose the wrong magnetic order, or give one to a crystal that really has none."], "caution": "Some of these results are doubtful; see the notes after them.", "values": {"electron_mass_mₑ": 27, "electron_masses_by_direction_mₑ": {"at 2° from c": 14, "at 2° from the normal to the bc plane": 24, "along b": "over 50"}, "electron_density_of_states_mass_mₑ": 13, "effective_density_of_conduction_states_at_300_K_per_cm3": 1.1e+21, "conduction_bottom_at": "zone-boundary point k = (0.5, 0, −0.5)", "distance_to_the_next_conduction_band_of_its_spin_eV": 0.02, "hole_mass_mₑ": 6.1, "hole_masses_by_direction_mₑ": {"along c": 2.3, "along a": 21, "along b": "over 50"}, "hole_density_of_states_mass_mₑ": 8.6, "effective_density_of_valence_states_at_300_K_per_cm3": 6.3e+20, "valence_top_at": "zone-boundary point k = (0.5, 0, 0)", "distance_to_the_next_valence_band_of_its_spin_eV": 0.02}, "structure": {"cell": {"a": 6.685, "b": 14.053, "c": 6.478, "beta": 90.02}, "sites": [["N", "2a", 0.1226, 0, 0.4085], ["N", "2a", 0.0865, 0.6, 0.4586], ["H", "2a", 0.0289, 0.4751, 0.8778], ["H", "2a", 0.1735, 0.7381, 0.3857], ["H", "2a", 0.1766, 0.059, 0.7101], ["H", "2a", 0.0958, 0.6675, 0.1728], ["H", "2a", 0.3233, 0.8979, 0.5169], ["H", "2a", 0.2743, 0.8955, 0.2459], ["H", "2a", 0.2958, 0.6058, 0.7101], ["H", "2a", 0.3332, 0.6465, 0.2886], ["H", "2a", 0.4294, 0.9854, 0.3509], ["Fe", "2a", 0.2396, 0.3068, 0.2306], ["C", "2a", 0.0276, 0.5128, 0.7332], ["C", "2a", 0.0844, 0.0535, 0.574], ["C", "2a", 0.1594, 0.5757, 0.6499], ["C", "2a", 0.1788, 0.6673, 0.3171], ["C", "2a", 0.2992, 0.9408, 0.3795], ["Br", "2a", 0.1021, 0.8186, 0.8505], ["Br", "2a", 0.2788, 0.2943, 0.5873], ["Br", "2a", 0.3992, 0.4463, 0.1186], ["Br", "2a", 0.369, 0.168, 0.0786]], "relaxed_in": "r²SCAN+rVV10", "starting_structure": "one from the Crystallography Open Database, whose cell is measured, but whose atoms' places may be assumed or poorly refined"}, "ground_state": {"method": "r²SCAN+rVV10", "program": "dft", "energy_above_hull_meV_per_atom": 167, "magnetic_order": "antiferromagnetic"}, "notes_on_the_results": {"notes": ["Electrons, whose edge lies at the zone-boundary point k = (0.5, 0, −0.5): 13.9 mₑ at 2° from c, 24.4 at 2° from the normal to the bc plane and 74000 along b, with a harmonic mean of 26.6. Their density-of-states mass, with all bands and valleys, is 12.7 mₑ. At the edge's own wavevector, the next band of its spin lies 0.02 eV higher. Among the states within 0.1 eV of the edge, that vertical distance is no smaller.", "Holes, whose edge lies at the zone-boundary point k = (0.5, 0, 0): 2.32 mₑ along c, 21.2 along a and 100 along b, with a harmonic mean of 6.14. Their density-of-states mass, with all bands and valleys, is 8.56 mₑ. At the edge's own wavevector, the next band of its spin lies 0.19 eV lower. Among the states within 0.1 eV of the edge, that vertical distance falls to about 0.02 eV.", "HSE06 puts the valence top at zone-boundary point k = (0.5, 0, −0.5), so the holes' masses may differ from these.", "The remaining notes are on the crystal's structure and ground state.", "The crystal's relaxation moved far from the starting structure.", "Its volume ends 7% smaller than in the measured structure from which it began. The calculation leaves out thermal and zero-point expansion."], "on_the_method": {"known_error": "We have no test on magnets or on crystals of molecules or on bands as narrow as its electrons' and holes', whose masses depend strongly on the functional, and whose real carriers often hop as small polarons."}}, "run_times": {"this_property": ["r²SCAN+rVV10 single point with band energies, 4 runs (42 atoms, 64 k-points, spin-polarised): from 4.0 min (bands at 308 k-points) to 4.8 min (bands at 55 k-points) on 16 vCPUs (Intel Xeon), summing to 18 min.", "BoltzTraP2, band interpolation and Boltzmann transport (42 atoms, 24 bands, 323 irreducible k-points): 5 s on 4 vCPUs (Intel Xeon).", "Together these used 4.8 vCPU-hours."]}}